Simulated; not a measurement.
{"formula": "Ti4SiN2", "space_group": "Cmcm", "property": "surface energy and work function", "of": {"face": "(1 0 0)", "termination": "Ti4SiN2, with Ti4SiN2 at 1.57 Å beneath it as cut"}, "method": {"name": "r²SCAN on a slab", "program": "dft", "known_error": "In our r²SCAN tests, work functions were 0.2 eV too low on average and up to 0.7 (37 faces of 16 crystals), and five elements' mean surface energies within 21% of measurement; compounds' are untested."}, "notes": ["The surface stress is rough: in our test on one face of a metal, it went from 0.8 to 1.9 N/m with the mesh and the thickness.", "The slab is bare and stoichiometric. A learned potential (PET-OMat) chose its cut and starting positions, from which r²SCAN relaxed it. A reconstruction may have been missed, and no other thickness was tried."], "structure": {"cell": {"a": 3.149, "b": 10.136, "c": 10.596}, "sites": [["Ti", "4a", 0, 0, 0], ["Ti", "4c", 0, 0.4185, 0.25], ["Ti", "8f", 0, 0.2629, 0.6061], ["Si", "4c", 0, 0.1081, 0.25], ["N", "8f", 0, 0.3652, 0.0615]], "relaxed_in": "r²SCAN", "starting_structure": "a calculated one from the Alexandria database", "slab": {"atoms": 98, "thickness_A": 11.0, "surface_cell": {"a": 10.14, "b": 10.6, "gamma": 90.0}}}, "values": {"surface_energy_J_per_m2": 2.47, "work_function_eV": 3.39, "tensile_surface_stress_averaged_over_directions_N_per_m": 1.5, "outer_atoms_move_out_from_slab_middle_A": {"N": -0.19, "Si": 0.19, "Ti": {"least": -0.32, "greatest": 0.02}}}, "ground_state": {"method": "r²SCAN", "program": "dft", "energy_above_hull_meV_per_atom": 49, "magnetic_order": "none"}, "notes_on_the_results": {"notes": ["The cut breaks 41.0 Ti–Ti (2.76 to 3.19 Å), 14.9 Ti–N (2.09 to 2.18 Å) and 11.2 Ti–Si (2.48 to 2.55 Å) bonds per nm², for the two new faces together."]}, "run_times": {"this_property": ["The learned potential PET-OMat, first guess at the structure, which DFT may not use (14 atoms): 8 s on 4 vCPUs (AMD EPYC).", "The learned potential PET-OMat, screening and relaxations of candidate slabs, 3 runs (at most 112 atoms): from 28 s (1 face) to 6.3 min (14 faces) on 16 vCPUs (AMD EPYC), summing to 7.3 min.", "r²SCAN relaxation in a fixed cell (70 atoms, 24 k-points, cell with vacuum, 6 steps): 5 s on one H100 GPU.", "r²SCAN single point (70 atoms, 48 k-points, cell with vacuum): 5 s on one H100 GPU.", "r²SCAN single point (14 atoms, 1,392 k-points): 50 s on 4 vCPUs (AMD EPYC 9R45).", "r²SCAN relaxation in a fixed cell (98 atoms, 16 k-points, cell with vacuum, 5 steps): 49 s on 16 vCPUs (AMD EPYC).", "r²SCAN relaxation in a fixed cell (14 atoms, 84 k-points, cell with vacuum, 6 steps): 2.1 min on 4 vCPUs (Intel Xeon Platinum 8488C).", "r²SCAN single point, 2 runs: 37 s (14 atoms, 1,512 k-points) and 1.8 min (98 atoms, 36 k-points, cell with vacuum) on 16 vCPUs.", "r²SCAN single point, 2 runs (14 atoms): 76 s (1,386 k-points) and 2.8 min (198 k-points, cell with vacuum) on 4 vCPUs (Intel Xeon).", "Together these used 3.3 vCPU-hours and 10 s of an H100.", "These runs were for 3 cuts of its faces together."]}}